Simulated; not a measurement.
{"formula": "Sr4EuCl10", "space_group": "I4/mmm", "property": "magnetocrystalline anisotropy and orbital moments", "method": {"name": "r²SCAN with spin–orbit coupling, in the projected form, by second variation, and then self-consistently", "program": "dft", "known_error": "On insulators of Gd and Eu in our tests, the results that passed our checks missed the measured anisotropy by up to 0.4 meV for each such atom. r²SCAN has no unique form for spins that can tilt. On 60 random magnets with small cells, in the DFT code but with older PAW data and coarser k-meshes, the spin–orbit part in its multicollinear form, which we trust less, differed from the projected form's by a median of 21%, and had the other sign for 6."}, "notes": ["These values belong to the calculated collinear order, which may well not be the real one, and another order would have others.", "A half-filled f shell has next to no orbital moment, so its own anisotropy is small. In our tests on gadolinium and on compounds of it and of europium, the results that passed our checks missed the measured anisotropy by up to 0.4 meV for each such atom in insulators, in r²SCAN, and by up to 1.8 in metals, in PBEsol. Semilocal functionals put europium's filled f levels too high, so where they come near the Fermi level the miss can be larger. In our tests on its compounds they mostly came so near that no result passed them.", "The anisotropy is for 0 K, and includes the dipolar energy. We haven't tested the orbital moments against measurements.", "The remaining notes are on the crystal's structure and ground state.", "r²SCAN can make the volume of a compound of divalent Eu 5% too small.", "r²SCAN puts europium's filled 4f states too high, so the real gap may be much wider than r²SCAN's.", "r²SCAN+rVV10 can choose the wrong magnetic order, or give one to a crystal that really has none."], "caution": "Some of these results are doubtful; see the notes after them.", "structure": {"cell": {"a": 4.907, "c": 34.7}, "sites": [["Sr", "4e", 0, 0, 0.1999], ["Sr", "4e", 0, 0, 0.4004], ["Eu", "2a", 0, 0, 0], ["Cl", "4d", 0, 0.5, 0.25], ["Cl", "8g", 0, 0.5, 0.0495], ["Cl", "8g", 0, 0.5, 0.1498]], "relaxed_in": "r²SCAN+rVV10", "starting_structure": "a guess, made by putting other elements into another crystal's structure, and relaxing or resizing it with learned potentials"}, "values": {"anisotropy_constant_MJ_per_m3": -0.051, "anisotropy_energy_meV_per_magnetic_atom": -0.13, "easy_plane_at_right_angles_to": "c", "direction_is_clear_of_the_known_error": false, "spin_magnetisation_T": 0.2, "orbital_moments_μB": {"spins along c": {"Eu": 0.005}, "spins along a": {"Eu": 0.004}}}, "ground_state": {"method": "r²SCAN+rVV10", "program": "dft", "energy_above_hull_meV_per_atom": 12, "magnetic_order": "ferromagnetic", "kind_of_order_is_decided_in_this_method": false}, "notes_on_the_results": {"notes": ["Spin–orbit coupling is added to the collinear state by second variation, and then self-consistently. In r²SCAN the spin moments within atomic spheres are Eu 6.90 μB. Without spin–orbit coupling, and on a rough k-mesh, the gap is about 1.7 eV. With the coupling, the narrowest in the self-consistent runs is 1.41 eV.", "The spins come out lying in the plane at right angles to c. Along c they cost 0.133 meV per magnetic atom more, so K = −0.051 MJ/m³. K is less than semilocal functionals can miss by for half-filled f shells, so which direction is easier isn't settled.", "In meV per magnetic atom, the energy along a less that along c is made of −0.019 from spin–orbit coupling in second variation, −0.002 from making it self-consistent and −0.112 from the dipolar fields between the atoms (without a sample's shape). Half the change in each element's spin–orbit energy is Sr +0.001, Eu −0.020, Cl +0.000. That splits what two elements cause together equally between them, and would add up to the first part if second order were exact.", "Orbital moments are means over a site's atoms, projected on orthogonalised (Löwdin) atomic orbitals, in second variation, and positive where parallel to the atom's spin.", "The anisotropy field 2|K|/M would be 0.66 T, but no field, magnetic hardness or energy product is given as a value, since K's sign isn't settled.", "The dipolar part is summed over the spin density of the run without spin–orbit coupling. It leaves out each atom's field on itself, taking an atom to be all the points that lie nearest to it.", "In its projected form, r²SCAN sees the spin density only along the direction that is being tested, so a tilt of the spins away from that direction has no exchange field.", "The finest k-mesh has 200 points, with a smearing of 0.05 eV. The directions are compared by their free energies at that smearing. The PAW data and the cutoff, of 396 eV, are the defaults of the DFT code.", "The remaining notes are on the crystal's structure and ground state.", "The magnetic order is undecided, since the lowest states are too close to rank with confidence."]}, "run_times": {"this_property": ["r²SCAN single point (15 atoms, 25 k-points, spin-polarised): 8 s on 8 vCPUs (Intel Xeon).", "NumPy and SciPy, dipolar sum over the spin density: 8 s on 8 vCPUs (Intel Xeon).", "r²SCAN single point with force-theorem magnetic anisotropy, continued from the converged state, 2 runs (15 atoms, 25 k-points, spin-polarised): 23 s and 51 s (200-point k-mesh for the non-self-consistent bands) on 8 vCPUs (Intel Xeon).", "r²SCAN+SOC single point, 2 runs (15 atoms, 200 k-points, non-collinear): 66 s to 1.7 min each on 8 vCPUs (Intel Xeon).", "Together these used 34 vCPU-minutes."]}}